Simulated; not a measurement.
{"formula": "MgPdAg", "space_group": "Cm", "property": "electric field gradients and quadrupole couplings", "method": {"name": "r²SCAN", "program": "our DFT code", "known_error": "In our tests on 74 crystals, 83 quadrupole couplings of various elements lay typically 10% from the measured ones, and within 25% four times in five, though small ones can be far off."}, "notes": ["The gradients are for atoms at rest. Vzz is the tensor's principal value of largest size. A coupling is the size of eQVzz/h, for the isotope's tabulated quadrupole moment Q (Stone, IAEA, INDC(NDS)-0833, 2021). A site's number counts its element's sites in the structure's order."], "caution": "Some of these results are doubtful; see the notes after them.", "structure": {"cell": {"a": 8.65, "b": 4.118, "c": 5.643, "beta": 103.48}, "sites": [["Mg", "2a", 0, 0, 0], ["Mg", "2a", 0.3163, 0, 0.6504], ["Pd", "2a", 0.329, 0, 0.1426], ["Pd", "2a", 0.6564, 0, 0.8189], ["Ag", "2a", 0.6596, 0, 0.3176], ["Ag", "2a", 0.9878, 0, 0.492]], "relaxed_in": "r²SCAN", "starting_structure": "a calculated one from the Open Quantum Materials Database"}, "values": {"sites": {"Mg1": {"Vzz_1e21_V_per_m2": 0.84, "asymmetry": 0.58, "Vzz_axis": "at 81° to its shortest bond (to Pd)", "isotope": "25Mg", "quadrupole_coupling_size_MHz": 4.06, "highest_NQR_line_MHz": 1.15}, "Mg2": {"Vzz_1e21_V_per_m2": -0.53, "asymmetry": 0.14, "Vzz_axis": "at 44° to its shortest bond (to Pd)", "isotope": "25Mg", "quadrupole_coupling_size_MHz": 2.54, "highest_NQR_line_MHz": 0.758}, "Pd1": {"Vzz_1e21_V_per_m2": 4.64, "asymmetry": 0.12, "isotope": "105Pd", "quadrupole_coupling_size_MHz": 74.1, "highest_NQR_line_MHz": 22.2}, "Pd2": {"Vzz_1e21_V_per_m2": 5.75, "asymmetry": 0.89, "isotope": "105Pd", "quadrupole_coupling_size_MHz": 91.8, "highest_NQR_line_MHz": 24.7}, "Ag1": {"Vzz_1e21_V_per_m2": -5.78, "asymmetry": 0.7}, "Ag2": {"Vzz_1e21_V_per_m2": 6.83, "asymmetry": 0.18}}}, "ground_state": {"method": "r²SCAN", "program": "our DFT code", "energy_above_hull_meV_per_atom": 60, "magnetic_order": "none"}, "notes_on_the_results": {"notes": ["The gradient at Pd1 and Pd2 is what is left of large parts that cancel. In our repeats of gradients over 0.3 × 10²¹ V/m² that passed our other checks, our DFT code's and VASP's sizes differed by over a quarter at 3 of 36 sites of Pd and 12 of 55 of Pt.", "At Pd1, Pd2, Ag1 and Ag2, a coarser mesh of k-points may change the gradient by up to a quarter, or by 0.04 × 10²¹ V/m² where it is small.", "Where the asymmetry is near 1, Vzz's sign and axis say little."]}, "run_times": {"this_property": ["Our DFT code, r²SCAN single point with electric field gradients, 2 runs (6 atoms): 22 s (1,944 k-points) and 45 s (4,500 k-points) on 16 vCPUs (AMD EPYC)."]}}